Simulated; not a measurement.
{"formula": "Ag2Mg3F8", "space_group": "C2/m", "property": "large polarons", "method": {"name": "r²SCAN, by Fröhlich's model and Feynman's solution of it, from the band masses, the Born charges and the vibrations at Γ", "program": "dft", "known_error": "In our tests on six simple semiconductors and halides, the electrons' coupling lay within 20% of the value that follows from measurements in five (listed by Devreese, arXiv:cond-mat/0004497) and was half of it in CuCl (whose measured phonon we took from memory), and holes, edges of d or f bands and compounds of Pb, Bi or Po weren't tested."}, "notes": ["Masses are in electron masses, at the polar phonons' energy from each band edge, and α is the Fröhlich coupling. The model leaves out short-range forces, which can trap a carrier whatever its α.", "Here k is in the reciprocal vectors of the cell that is given.", "The remaining notes are on the crystal's structure and ground state.", "r²SCAN puts Cu's and Ag's filled d levels too high, so such a compound's gap is typically 1 to 2 eV too narrow, and can close."], "caution": "Some of these results are doubtful; see the notes after them.", "values": {"electron_frohlich_coupling": 3.71, "electron_polaron_binding_meV": 183, "electron_polaron_mass_m_e": 1.4, "hole_frohlich_coupling": null, "hole_polaron_binding_meV": null, "hole_polaron_mass_m_e": null, "mean_longitudinal_polar_phonon_meV": 47}, "structure": {"cell": {"a": 11.486, "b": 6.135, "c": 5.23, "beta": 71.46}, "sites": [["Ag", "4i", 0.2755, 0, 1.1605], ["Mg", "2a", 0, 0, 0], ["Mg", "4h", 0, 0.2594, 0.5], ["F", "4i", 0.0916, 0, 0.6008], ["F", "4i", 0.3984, 0, 0.4462], ["F", "8j", 0.0969, 0.2212, 0.1163]], "relaxed_in": "r²SCAN", "starting_structure": "a calculated one from the Alexandria database"}, "ground_state": {"method": "r²SCAN", "program": "dft", "energy_above_hull_meV_per_atom": 64, "magnetic_order": "none"}, "notes_on_the_results": {"notes": ["ε∞ is 2.20 and ε₀ is 5.45, and 1/ε∞ − 1/ε₀, as a mean over directions, is 0.271. The longitudinal polar modes that screen most lie between 17 and 70 meV. One mean stands for them only roughly.", "Electrons, at Γ: the conductivity mass is 0.59, and α uses ⟨√m⟩² = 0.59. Summed over the polar modes, α is 3.71, and with a mean phonon of 47 meV the length √(ħ/2mω) is 11.8 Å. The polaron is bound by 183 meV, and its mass is 1.4.", "Holes, at the zone-boundary point k = (0, 0, 0.5): the conductivity mass is 8.9, and α uses ⟨√m⟩² = 10. Summed over the polar modes, α is 15.44, and with a mean phonon of 47 meV the length √(ħ/2mω) is 2.8 Å. The polaron is bound by 1320 meV, and its mass is 17000. With the band's anisotropy, the coupling is taken to add to the polaron's mass as α = 18.25 would in a round band. By direction and band, the masses run from about 5.3 to 20 or more, so one mass stands for them only roughly. The polaron's binding and mass are unsure, since so strongly coupled a carrier may well trap itself and hop, which a large polaron's model doesn't describe. None of these numbers for the holes counts as a value, since in r²SCAN another valley at a point near k = (1, 0.01, 0), or a flat stretch of the band, lies within 0.05 eV of their edge, and the model leaves that out.", "The remaining notes are on the crystal's structure and ground state.", "The crystal's relaxation moved far from the starting structure."]}, "run_times": {"this_property": ["r²SCAN DFPT Γ-point phonons, permittivity and Born charges with their ground state (13 atoms, 60 k-points, further k-points of its own for the field's response): 68 s on 16 vCPUs (Intel Xeon).", "r²SCAN single point with band energies, 2 runs (13 atoms, 60 k-points, bands at 105 k-points): 4 to 10 s each on 16 vCPUs.", "r²SCAN single point with band energies, 3 runs (13 atoms, 60 k-points): from 9 s (bands at 15 k-points) to 16 s (bands at 6 k-points) on 4 vCPUs (Intel Xeon), summing to 37 s.", "Together these used 24 vCPU-minutes."]}}